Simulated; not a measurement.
{"formula": "GeF2", "space_group": "Pnma", "property": "refractive index and optical absorption", "method": {"name": "r²SCAN+rVV10 by independent particles, moved to HSE06's gap, without excitons, local fields, phonons or spin–orbit coupling", "program": "dft", "known_error": "In our tests on 54 crystals with direct gaps over 1.2 eV, it missed the refractive index measured below the gap by 3% on average, while Abbe numbers were about a quarter too high, and absorption near the edge was often only half the measured."}, "notes": ["Local fields would lower the index and the absorption most for light polarised perpendicular to its chains.", "The onsets rest on HSE06's gap, which is too narrow in such halides, and leave out excitons, which lower a real edge and so take back part of that error. In our tests on five, that gap lay from 1.5 eV under the measured edge of absorption to 0.3 above it.", "Coordinates of k are in the reciprocal axes of the conventional cell.", "The remaining notes are on the crystal's structure and ground state.", "The gap of a halide in r²SCAN+rVV10 is typically 25 to 35% too narrow, by our tests."], "caution": "The crystal's structure or ground state is in some doubt; see the notes after the results.", "values": {"refractive_index_at_long_wavelengths": 1.74, "electronic_permittivity": 3.01, "refractive_index_at_589_nm": 1.77, "refractive_index_at_589_nm_by_polarisation": {"along a": 1.78, "along b": 1.82, "along c": 1.72}, "birefringence_at_long_wavelengths": 0.078, "birefringence_at_589_nm": 0.093, "abbe_number": 28, "onset_of_direct_absorption_at_1_per_μm_eV": 5.64, "onset_above_band_gap_eV": 0.43, "onset_of_direct_absorption_at_10_per_μm_eV": 5.73, "direct_absorption_at_589_nm_per_μm": 0, "efficiency_of_an_ideal_solar_cell_0.5_μm_thick_by_direct_absorption_percent": 0.0}, "structure": {"cell": {"a": 8.271, "b": 5.224, "c": 4.285}, "sites": [["Ge", "4c", 0.1131, 0.25, 0.2612], ["F", "4a", 0, 0, 0], ["F", "4c", 0.2781, 0.25, 0.9819]], "relaxed_in": "r²SCAN+rVV10", "starting_structure": "a calculated one from the Materials Project"}, "ground_state": {"method": "r²SCAN+rVV10", "program": "dft", "energy_above_hull_meV_per_atom": 28, "magnetic_order": "none"}, "notes_on_the_results": {"notes": ["Every transition is moved up by 0.78 eV, which makes the least direct gap 5.50 eV, as in HSE06. The band gap in HSE06 is 5.21 eV, and without phonons nothing is absorbed between the two.", "The transition across r²SCAN+rVV10's least direct gap, at a point near k = (0, 0.19, 0), is forbidden or nearly so: its Kane energy 2|p|²/m is under 0.01 eV. The first transition at that point whose mean Kane energy is 1 eV or more lies 0.24 eV higher.", "Some polarisation reaches 1 per μm at 5.62 eV, and at 5.92 eV all of them do, a spread of 0.29 eV. By axis, it is first reached at 5.69 eV along a, 5.62 eV along b and 5.92 eV along c.", "Up to 12 eV, the mean ε₂, smoothed, has peaks of 7.2 at 6.3 eV and 3.3 at 9.0 eV.", "The remaining notes are on the crystal's structure and ground state.", "Another structure of this formula, a measured one (COD 1528938) in space group P2_12_12_1, lies 7 meV per atom below the crystal."]}, "run_times": {"this_property": ["HSE06 single point with band energies (12 atoms, 32 k-points, bands at 2 k-points): 13 s on 16 vCPUs (AMD EPYC).", "r²SCAN+rVV10 single point with independent-particle optics, 2 runs (12 atoms, 96 k-points): 17 s (1 k-point for the optics, 25 empty bands) and 3.2 min (39 empty bands) on 4 vCPUs (AMD EPYC).", "Together these used 18 vCPU-minutes."]}}